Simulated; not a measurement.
{"formula": "Mn3Ga", "space_group": "P6_3/mmc", "property": "magnetic ground state among collinear orders", "method": {"name": "r²SCAN", "program": "dft", "known_error": "On metals of V to Ni other than oxides and halides in our tests, it told rightly whether a magnet has a net moment or is an antiferromagnet in 82 of 96, made strong magnets' net moments 14% too large on average, and gave moments to 13 of 22 that have no magnetic order. Its competing phases and elements may have used one too. Put on one zero, their energies agreed within 0.13 meV per atom in nine of ten, but about one magnetic run in fifty ended in another state."}, "notes": ["The moments are spins alone, and a site's is that within a sphere whose radius is about 0.4 of its atom's shortest bond.", "Moments that are too large can reverse the polarisation's sign, as they do in iron.", "A real form can lie above another if it is made at high pressure or temperature. DFT can also misrank two forms, as r²SCAN puts rutile above anatase, and hcp Co above bcc.", "In our tests r²SCAN made most magnetic metals' net moments too large, a few by over half. A weak moment can be several times too large, and even a large one may not be real.", "r²SCAN's large moments on Mn made several metals' volumes over 5% too large in our tests."], "caution": "Some of these results are doubtful; see the notes after them.", "values": {"magnetic_order": "ferrimagnetic", "kind_of_order_is_decided_in_this_method": true, "net_moment_μB_per_formula_unit": 3.83, "magnetisation_T": 0.77, "site_moments_μB": {"Mn": [3.76, -3.69], "Ga": -0.07}, "spin_polarisation_at_fermi_level_percent": -5, "list_of_orders": [{"order": "the ground state's order (spins opposed in 2/3 of the Mn–Mn pairs at 2.71 Å, 2/3 at 2.74 Å and none at 3.85 Å)", "energy_meV_per_magnetic_atom": -75}, {"order": "spins opposed in none of the Mn–Mn pairs at 2.71 Å, 2/3 at 2.74 Å and 2/3 at 3.85 Å", "energy_meV_per_magnetic_atom": -56}, {"order": "spins opposed in 2/3 of the Mn–Mn pairs at 2.71 Å, 2/3 at 2.74 Å and 1/3 at 3.85 Å", "energy_meV_per_magnetic_atom": -53}, {"order": "spins opposed in 2/3 of the Mn–Mn pairs at 2.71 Å, none at 2.74 Å and 2/3 at 3.85 Å", "energy_meV_per_magnetic_atom": -24}, {"order": "parallel spins", "energy_meV_per_magnetic_atom": 0}]}, "measured": ["The measured magnetic order is antiferromagnetic, in a non-collinear pattern (quoted by Crisan et al., Nanomaterials, 2026).", "A real order can be non-collinear, or repeat over a longer distance than any of the few arrangements that are calculated.", "Measured on Mn3Ga (D0_19, P63/mmc): saturation magnetisation 0.0591 T (300 K, sputtered film on Ru (0001)).", "Measured: saturation moment per atom 0.015 μB (Ni3Sn type (D0_19), 0 K, from saturation magnetization)."], "structure": {"cell": {"a": 5.526, "c": 4.393}, "sites": [["Mn", "6h", 0.8334, 0.6668, 0.25], ["Ga", "2c", "1/3", "2/3", 0.25]], "relaxed_in": "r²SCAN", "starting_structure": "a calculated one from the Materials Project"}, "ground_state": {"method": "r²SCAN", "program": "dft", "energy_above_hull_meV_per_atom": 19}, "notes_on_the_results": {"notes": ["By their coarse meshes of k-points, the list's energies can be several meV off.", "The polarisation is averaged over about 0.1 eV, and is negative since it favours the minority spin.", "The crystal lies 19 meV per atom above another structure of this formula, one from the Materials Project in space group I4/mmm.", "Spins are opposed in 2/3 of the Mn–Mn pairs at 2.71 Å and in 2/3 at 2.76 Å.", "This is the lowest state found from 18 collinear starts. The list's distances and energies, per Mn, are from rougher runs with fewer k-points, on the structure relaxed from parallel spins. With the two compared states relaxed and with the full k-points, this state lies 94 meV per Mn below parallel spins. The list leaves out further states, from −16.5 up.", "By our own fit to the orders' energies, the couplings compete. So a non-collinear order, which this search leaves out, is likely to be lower.", "In its magnetic order, a distortion strains the crystal by up to 2.4% and shifts atoms by up to 0.09 Å, which is averaged out in the structure that is given."]}}